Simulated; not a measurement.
{"film": "amorphous In–Ga–Zn oxide (In:Ga:Zn = 2:1:3)", "defect": "one H in an oxygen vacancy", "method": "Plane-wave PAW DFT in VASP 6.6.1, with the potentials In_d, Ga_d_GW, Zn, O and H, at 450 eV, in a periodic amorphous cell of about 72 metal atoms, made self-consistent at the one k-point (¼, ¼, ¼). Each run begins with a rough one in PBEsol, which in a charged cell gives a BRMIX warning, as it starts from neutral atoms. Every run is a single point at a structure that r²SCAN relaxed in our DFT code, in a cell that a learned potential had quenched. A defect's structure is a minimum from a search about one site. It needn't be the lowest there, nor its charge the stable one. The cell has one defect for about 100 O, and a uniform background cancels any charge. Its O are matched to the perfect film's by the least movement, which also names any vacant site, and a distance from the defect is from the nearest of that site and its H. r²SCAN and LAK are meta-GGAs, and HSE06 is a screened hybrid. A hyperfine coupling, as ESR or ENDOR sees it, is between the cell's one unpaired electron and a nucleus, with the atoms at rest, scalar relativity and no spin–orbit coupling. It has an isotropic (Fermi contact) part and a dipolar one, and its principal values include both. The core's polarisation is included for O, and left out for the metals. The nuclear g-factors are 5.586 for ¹H, −0.758 for ¹⁷O, 1.231 for ¹¹⁵In, 1.344 for ⁶⁹Ga and 0.350 for ⁶⁷Zn, from PySCF's table. An atom's spin is that within its own sphere, so the atoms' spins add up to less than one, and H's small sphere holds only about 37% of a neutral H atom's. The spread is the share of the atoms over which the spin lies, by the participation ratio of their spins' sizes. The pattern's standard deviation is that in field of all the ESR lines together, resolved splittings included, from the couplings of all the cell's In, Ga and H, taken as those isotopes, over all directions, at a g of 2 and in a much greater field. It isn't one line's width, and where one nucleus gives most of it, ESR may see separate lines. In, Ga and Zn count as bonded to O within 2.65, 2.35 and 2.5 Å, and to H within 2.45, 2.2 and 2.25, and H to O within 1.3. Sites with no such form, which can be most of them, give no value. Two sites that lead to one form count once, and a quantity is over those that have it in all its methods.", "film's_making": "The film is modelled by 7 cubic, periodic and stoichiometric cells of 162 atoms, with no surface and no hydrogen of their own. A learned potential cooled each from a melt, at 10 K/ps from 1,900 to 700 K, at no pressure. 3 more of this film's cells were dropped for beginning to crystallise. r²SCAN relaxed the cells to zero pressure, though a cube keeps a shear stress of about 1 GPa, and aged them: it put a vacancy (neutral, and +2) or a proton at each O, or a hydride beside each metal atom, relaxed, undid that and relaxed again, and kept any form that was over 0.04 eV lower with no O–O or metal–metal bond. A wider search can still find lower ones. A sputtered or ALD film isn't made so, and its structure may differ.", "known_errors": "Such a form is almost never the stable one, and many sites have none. Of about 2,100, 99% lay over the mean of the two neighbouring charges in HSE06, and a neutral H atom by 1.7 to 3.2 eV. In eight small radicals in r²SCAN, each element's largest principal values were on average within 3% of those of PySCF with all electrons. In another, whose spin lies in a p orbital of O, r²SCAN's isotropic part there was 50% too large, and HSE06's 4%. At a Zn with spin in its d shell, the core's term that is left out can exceed the isotropic coupling. In six defects' cells in r²SCAN, four k-points moved the largest isotropic coupling by at most 3%, though in three the gap closed, so a larger cell, which wasn't tried, might not hold the electron so. LAK's and HSE06's values are at r²SCAN's structure, and would differ at their own. No second code has repeated a film.", "lab_check": "Against the largest principal values at ten nuclei, of interstitial Zn in ZnSe, H in CaF₂, muonium in MgO and the radicals ZnH, GaO and InO, HSE06's median miss was 5%, with eight within 30%, which passes our bars of 15% and three quarters. r²SCAN's was 5%, and LAK's 6%. But the only Ga and In among them, in GaO and InO, were 46 and 68% too small in HSE06, 30 and 44% in r²SCAN, and 10 and 12% in LAK. We found no measured coupling of a vacancy, or in a film.", "summary_of": "Hyperfine couplings", "density_g/cm³": 6.06, "cells": 7, "the standard deviation of the whole ESR pattern at charge 0 (with one electron trapped on metals), in mT": {"values": 10, "how_many_of_those_are_of_a_form_that": {"is a separate and much higher structure": 3, "is shallow in r²SCAN, and may ionise in a larger cell": 6, "relaxes to another structure in HSE06": 2}, "mean": {"r²SCAN": 235.1, "LAK": 238.5, "HSE06": 255.1}, "standard_deviation": {"r²SCAN": 175.6, "LAK": 185.1, "HSE06": 193.8}, "least": {"r²SCAN": 18.9, "LAK": 14.5, "HSE06": 17.4}, "most": {"r²SCAN": 519.3, "LAK": 550.8, "HSE06": 563.8}}, "¹H's isotropic coupling at an H that isn't a hydroxyl's at charge 0 (with one electron trapped on metals), in MHz": {"values": 10, "how_many_of_those_are_of_a_form_that": {"is a separate and much higher structure": 3, "is shallow in r²SCAN, and may ionise in a larger cell": 6, "relaxes to another structure in HSE06": 2}, "mean": {"r²SCAN": 52, "LAK": 48, "HSE06": 46}, "standard_deviation": {"r²SCAN": 43, "LAK": 41, "HSE06": 40}, "least": {"r²SCAN": 2, "LAK": 1, "HSE06": 2}, "most": {"r²SCAN": 131, "LAK": 122, "HSE06": 124}}, "¹¹⁵In's isotropic coupling at the metal with the most spin at charge 0 (with one electron trapped on metals), in MHz": {"values": 6, "how_many_of_those_are_of_a_form_that": {"is shallow in r²SCAN, and may ionise in a larger cell": 4, "is a separate and much higher structure": 1, "relaxes to another structure in HSE06": 2}, "mean": {"r²SCAN": 3223, "LAK": 3302, "HSE06": 3528}, "standard_deviation": {"r²SCAN": 1347, "LAK": 1463, "HSE06": 1482}, "least": {"r²SCAN": 1632, "LAK": 1651, "HSE06": 1757}, "most": {"r²SCAN": 5056, "LAK": 5365, "HSE06": 5491}}}